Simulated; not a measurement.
{"series": "on hydroxylated monoclinic ZrO₂(001), with 7.5 bridging OH per nm²: a precursor of Zr binds at O–H and loses NMe₂ as HNMe₂", "what_changes": "the rest of the precursor", "about": "These values are gathered from the members' own records, and the series may have further members that aren't given here. A pair of members is compared in the methods that have both. The methods disagree on it if two put it in opposite orders, each by more than any stated margin, and it's otherwise too close to tell if one is within that margin. Signs are counted likewise. A percentage is null where the mean size is within the margin. Agreement between methods doesn't show that they're right.", "quantities": [{"quantity": "the adsorption energy, in eV", "methods_and_checks": ["Plane-wave PAW DFT on slabs in the DFT code, with no zero-point terms. A learned potential proposed the structures, r²SCAN+rVV10 converged them, and any other method is a single point on those. This sort of step missed our check against measurements. Against 4 measured apparent activation energies, of silanes with silica's OH and of water with Al–CH₃, with zero-point terms added, r²SCAN+rVV10 was off by 0.27 eV on average (31% of their mean size), and too low in 2. On the same structures the error was 0.26 eV (30%) in HSE06-D3(BJ), 0.28 eV (33%) in rev-vdW-DF2, 0.48 eV (56%) in RPBE. Of 5 differences over 0.3 eV between those cases, r²SCAN+rVV10 had the right sign in 3, and was off by 0.45 eV (55%) on average. One reference was measured in supercritical CO₂, and one is our slope through two measured rates. No barrier of a metal precursor, or on a nitride, was checked. As a rough test of energies, one molecule's ligand exchanges in r²SCAN+rVV10 released this share of a whole cycle's measured heat, which includes the film's condensation: 72% for Al₂O₃. RPBE has no dispersion term, so can put a state that dispersion binds, as it does a large adsorbed molecule, far too high. The methods' agreement is therefore also counted without it."], "members": [{"member": "Zr(NMe₂)₄", "note": "Its own record lists a doubt.", "r²SCAN+rVV10": -2.35, "HSE06-D3(BJ)": -2.49, "rev-vdW-DF2": -1.75, "RPBE": 1.6, "ωB97M-V": -2.67}, {"member": "ZrCp(NMe₂)₃", "note": "Its own record lists a doubt.", "r²SCAN+rVV10": -1.38, "HSE06-D3(BJ)": -1.56, "rev-vdW-DF2": -0.95, "RPBE": 2.13, "ωB97M-V": -1.53}], "agreement": {"margin": 0.03, "all methods but RPBE": {"on_each_member's_sign": {"agree": 2, "disagree": 0}, "on_each_pair's_order": {"agree": 1, "disagree": 0}}, "all methods": {"on_each_member's_sign": {"agree": 0, "disagree": 2}, "on_each_pair's_order": {"agree": 1, "disagree": 0}}, "HSE06-D3(BJ) against r²SCAN+rVV10": {"on_each_member's_sign": {"agree": 2, "disagree": 0}, "on_each_pair's_order": {"agree": 1, "disagree": 0}, "mean_difference": -0.16, "mean_absolute_difference_as_percent_of_the_mean_size": 8.6, "mean_absolute_difference_in_changes_between_members_as_percent_of_their_mean_size": 4.1}, "rev-vdW-DF2 against r²SCAN+rVV10": {"on_each_member's_sign": {"agree": 2, "disagree": 0}, "on_each_pair's_order": {"agree": 1, "disagree": 0}, "mean_difference": 0.515, "mean_absolute_difference_as_percent_of_the_mean_size": 27.6, "mean_absolute_difference_in_changes_between_members_as_percent_of_their_mean_size": 17.5}, "ωB97M-V against r²SCAN+rVV10": {"on_each_member's_sign": {"agree": 2, "disagree": 0}, "on_each_pair's_order": {"agree": 1, "disagree": 0}, "mean_difference": -0.235, "mean_absolute_difference_as_percent_of_the_mean_size": 12.6, "mean_absolute_difference_in_changes_between_members_as_percent_of_their_mean_size": 17.5}, "RPBE against r²SCAN+rVV10": {"on_each_member's_sign": {"agree": 0, "disagree": 2}, "on_each_pair's_order": {"agree": 1, "disagree": 0}, "mean_difference": 3.73, "mean_absolute_difference_as_percent_of_the_mean_size": 200.0, "mean_absolute_difference_in_changes_between_members_as_percent_of_their_mean_size": 45.4}}}, {"quantity": "the reaction energy, in eV", "methods_and_checks": ["Plane-wave PAW DFT on slabs in the DFT code, with no zero-point terms. A learned potential proposed the structures, r²SCAN+rVV10 converged them, and any other method is a single point on those. This sort of step missed our check against measurements. Against 4 measured apparent activation energies, of silanes with silica's OH and of water with Al–CH₃, with zero-point terms added, r²SCAN+rVV10 was off by 0.27 eV on average (31% of their mean size), and too low in 2. On the same structures the error was 0.26 eV (30%) in HSE06-D3(BJ), 0.28 eV (33%) in rev-vdW-DF2, 0.48 eV (56%) in RPBE. Of 5 differences over 0.3 eV between those cases, r²SCAN+rVV10 had the right sign in 3, and was off by 0.45 eV (55%) on average. One reference was measured in supercritical CO₂, and one is our slope through two measured rates. No barrier of a metal precursor, or on a nitride, was checked. As a rough test of energies, one molecule's ligand exchanges in r²SCAN+rVV10 released this share of a whole cycle's measured heat, which includes the film's condensation: 72% for Al₂O₃. RPBE has no dispersion term, so can put a state that dispersion binds, as it does a large adsorbed molecule, far too high. The methods' agreement is therefore also counted without it."], "members": [{"member": "Zr(NMe₂)₄", "note": "Its own record lists a doubt.", "r²SCAN+rVV10": -2.8, "HSE06-D3(BJ)": -2.97, "rev-vdW-DF2": -2.37, "RPBE": -0.33, "ωB97M-V": -3.05}, {"member": "ZrCp(NMe₂)₃", "note": "Its own record lists a doubt.", "r²SCAN+rVV10": -2.36, "HSE06-D3(BJ)": -2.53, "rev-vdW-DF2": -1.93, "RPBE": 0.26, "ωB97M-V": -2.63}], "agreement": {"margin": 0.03, "all methods but RPBE": {"on_each_member's_sign": {"agree": 2, "disagree": 0}, "on_each_pair's_order": {"agree": 1, "disagree": 0}}, "all methods": {"on_each_member's_sign": {"agree": 1, "disagree": 1}, "on_each_pair's_order": {"agree": 1, "disagree": 0}}, "HSE06-D3(BJ) against r²SCAN+rVV10": {"on_each_member's_sign": {"agree": 2, "disagree": 0}, "on_each_pair's_order": {"agree": 1, "disagree": 0}, "mean_difference": -0.17, "mean_absolute_difference_as_percent_of_the_mean_size": 6.6, "mean_absolute_difference_in_changes_between_members_as_percent_of_their_mean_size": 0.0}, "rev-vdW-DF2 against r²SCAN+rVV10": {"on_each_member's_sign": {"agree": 2, "disagree": 0}, "on_each_pair's_order": {"agree": 1, "disagree": 0}, "mean_difference": 0.43, "mean_absolute_difference_as_percent_of_the_mean_size": 16.7, "mean_absolute_difference_in_changes_between_members_as_percent_of_their_mean_size": 0.0}, "ωB97M-V against r²SCAN+rVV10": {"on_each_member's_sign": {"agree": 2, "disagree": 0}, "on_each_pair's_order": {"agree": 1, "disagree": 0}, "mean_difference": -0.26, "mean_absolute_difference_as_percent_of_the_mean_size": 10.1, "mean_absolute_difference_in_changes_between_members_as_percent_of_their_mean_size": 4.5}, "RPBE against r²SCAN+rVV10": {"on_each_member's_sign": {"agree": 1, "disagree": 1}, "on_each_pair's_order": {"agree": 1, "disagree": 0}, "mean_difference": 2.54, "mean_absolute_difference_as_percent_of_the_mean_size": 98.6, "mean_absolute_difference_in_changes_between_members_as_percent_of_their_mean_size": 34.1}}}]}